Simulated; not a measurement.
{"formula": "Cs2SnCl6", "space_group": "Fm-3m", "property": "surface energy and band edges", "of": {"face": "(1 1 0)", "termination": "2 Cl, with Cs2SnCl2 at 1.73 Å beneath it as cut"}, "method": {"name": "r²SCAN+rVV10 on a slab, with HSE06 for the band edges that are marked so", "program": "dft", "known_error": "In our tests on ten faces, ionisation energies were on average 0.4 eV off in HSE06 and 0.8 in r²SCAN, and up to 1.1 and 1.7 too low (MgO), and seven faces' affinities 0.3 and 0.4 eV off on average, and up to 0.9 and 1.2; the surface energy is untested."}, "notes": ["The band edges are the crystal's own, and leave out the face's states in the gap.", "The cut parts a slightly buckled plane of atoms, and a face that ends in the whole plane can have very different values.", "The cut breaks 16.0 Cs–Cl (3.64 Å) bonds per nm², for the two new faces together.", "The slab is bare and stoichiometric. A learned potential (PET-OMat) chose its cut and starting positions, from which r²SCAN+rVV10 relaxed it, with its middle held. A reconstruction may have been missed.", "The values leave out spin–orbit coupling.", "The remaining notes are on the crystal's structure and ground state.", "The gap of a halide in r²SCAN+rVV10 is typically 25 to 35% too narrow, by our tests."], "structure": {"cell": {"a": 10.284}, "sites": [["Cs", "8c", 0.25, 0.25, 0.25], ["Sn", "4a", 0, 0, 0], ["Cl", "24e", 0.2384, 0, 0]], "relaxed_in": "r²SCAN+rVV10", "starting_structure": "a measured one from the Crystallography Open Database", "slab": {"atoms": 45, "thickness_A": 18.2, "surface_cell": {"a": 7.27, "b": 10.28, "gamma": 90.0}}}, "values": {"surface_energy_J_per_m2": 0.21, "ionisation_energy_eV": 7.65, "electron_affinity_eV": 4.59, "ionisation_energy_hse06_eV": 8.26, "electron_affinity_hse06_eV": 4.32, "gap_at_face_eV": 2.88, "filled_surface_states_above_valence_top_eV": 0.18, "tensile_surface_stress_averaged_over_directions_N_per_m": 0.0, "outer_atoms_move_out_from_slab_middle_A": {"Cl": -0.04}}, "ground_state": {"method": "r²SCAN+rVV10", "program": "dft", "energy_above_hull_meV_per_atom": 0, "magnetic_order": "none"}, "run_times": {"this_property": ["The learned potential PET-OMat, first guess at the structure, which DFT may not use (9 atoms): 11 s on 4 vCPUs (AMD EPYC).", "The learned potential PET-OMat, screening and relaxations of candidate slabs, 3 runs (at most 128 atoms): from 38 s (1 face) to 4.5 min (8 faces) on 16 vCPUs (AMD EPYC), summing to 6.7 min.", "r²SCAN+rVV10 relaxation in a fixed cell, 6 runs (cell with vacuum): from 13 s (36 atoms, 9 k-points, 2 steps) to 46 s (72 atoms, 3 k-points, 5 steps) on 16 vCPUs (AMD EPYC), summing to 2.6 min.", "r²SCAN+rVV10 single point, 6 runs: from 8 s (9 atoms, 45 k-points) to 35 s (27 atoms, 6 k-points, cell with vacuum) on 4 vCPUs (AMD EPYC), summing to 2.1 min.", "r²SCAN+rVV10 single point, 6 runs: from 9 s (9 atoms, 99 k-points) to 42 s (72 atoms, 9 k-points, cell with vacuum) on 16 vCPUs (AMD EPYC), summing to 2.1 min.", "r²SCAN+rVV10 single point with band energies, 3 runs (cell with vacuum): from 16 s (36 atoms, 9 k-points, bands at 7 k-points) to 1.7 min (72 atoms, 9 k-points, bands at 15 k-points) on 16 vCPUs (AMD EPYC), summing to 2.6 min.", "r²SCAN+rVV10 single point with band energies (9 atoms, 3×3×3 k-mesh, bands at 1 k-point): 6 s on 4 vCPUs (AMD EPYC).", "HSE06 single point, 4 runs: from 7 s (9 atoms, 3×3×3 k-mesh) to 58 s (45 atoms, 2 k-points, cell with vacuum) on 16 vCPUs (AMD EPYC), summing to 2.4 min.", "Together these used 4.5 vCPU-hours.", "These runs were for 3 cuts of its faces together."]}}